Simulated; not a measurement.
{"formula": "K2Ni12As7", "space_group": "P-6", "property": "electric field gradients and quadrupole couplings", "method": {"name": "r²SCAN", "program": "our DFT code", "known_error": "In our tests on 74 crystals, 83 quadrupole couplings of various elements lay typically 10% from the measured ones, and within 25% four times in five, though small ones can be far off."}, "notes": ["The gradients are for atoms at rest. Vzz is the tensor's principal value of largest size. A coupling is the size of eQVzz/h, for the isotope's tabulated quadrupole moment Q (Stone, IAEA, INDC(NDS)-0833, 2021). A site's number counts its element's sites in the structure's order.", "The gradient at Ni1, Ni2, Ni3 and Ni4 is less sure than the known error says. In our repeats of gradients over 0.3 × 10²¹ V/m² that passed our other checks, our DFT code's and VASP's sizes differed by over a quarter at 17 of 48 sites of Ni and 12 of 44 of Ir, against 4% of all others."], "values": {"sites": {"K1": {"Vzz_1e21_V_per_m2": 0.83, "asymmetry": 0.0, "isotope": "39K", "quadrupole_coupling_size_MHz": 1.21, "highest_NQR_line_MHz": 0.603}, "K2": {"Vzz_1e21_V_per_m2": 0.12, "asymmetry": 0.0, "isotope": "39K", "quadrupole_coupling_size_MHz": 0.175, "highest_NQR_line_MHz": 0.088}, "Ni1": {"Vzz_1e21_V_per_m2": -2.9, "asymmetry": 0.52, "isotope": "61Ni", "quadrupole_coupling_size_MHz": 11.3, "highest_NQR_line_MHz": 5.92}, "Ni2": {"Vzz_1e21_V_per_m2": 1.08, "asymmetry": 0.45, "isotope": "61Ni", "quadrupole_coupling_size_MHz": 4.23, "highest_NQR_line_MHz": 2.19}, "Ni3": {"Vzz_1e21_V_per_m2": -1.11, "asymmetry": 0.06, "isotope": "61Ni", "quadrupole_coupling_size_MHz": 4.35, "highest_NQR_line_MHz": 2.18}, "Ni4": {"Vzz_1e21_V_per_m2": 1.68, "asymmetry": 0.05, "isotope": "61Ni", "quadrupole_coupling_size_MHz": 6.57, "highest_NQR_line_MHz": 3.29}, "As1": {"Vzz_1e21_V_per_m2": 5.43, "asymmetry": 0.0, "Vzz_axis": "along c", "isotope": "75As", "quadrupole_coupling_size_MHz": 40.9, "highest_NQR_line_MHz": 20.4}, "As2": {"Vzz_1e21_V_per_m2": -7.7, "asymmetry": 0.15, "Vzz_axis": "at right angles to c", "isotope": "75As", "quadrupole_coupling_size_MHz": 57.9, "highest_NQR_line_MHz": 29.0}, "As3": {"Vzz_1e21_V_per_m2": 3.76, "asymmetry": 0.23, "Vzz_axis": "at right angles to c (towards a neighbouring Ni)", "isotope": "75As", "quadrupole_coupling_size_MHz": 28.3, "highest_NQR_line_MHz": 14.3}}}, "structure": {"cell": {"a": 9.474, "c": 3.797}, "sites": [["K", "1a", 0, 0, 0], ["K", "1d", "1/3", "2/3", 0.5], ["Ni", "3j", 0.1013, 0.3841, 0], ["Ni", "3j", 0.3919, 0.2079, 0], ["Ni", "3k", 0.0401, 0.7529, 0.5], ["Ni", "3k", 0.5566, 0.1291, 0.5], ["As", "1e", "2/3", "1/3", 0], ["As", "3j", 0.0668, 0.6211, 0], ["As", "3k", 0.2696, 0.0358, 0.5]], "relaxed_in": "r²SCAN", "starting_structure": "a measured one from the Crystallography Open Database"}, "ground_state": {"method": "r²SCAN", "program": "our DFT code", "energy_above_hull_meV_per_atom": 94, "magnetic_order": "none"}, "notes_on_the_results": {"notes": ["By Löwdin's projections, As1's p orbital along the axis of Vzz holds 1.29 electrons, and the two across it 1.26 each on average; As2's p orbital along the axis of Vzz holds 1.39 electrons, and the two across it 1.29 each on average; As3's p orbital along the axis of Vzz holds 1.31 electrons, and the two across it 1.34 each on average. These counts move charge from anions to cations, so they compare only between sites with like neighbours, and to about 0.03 electron. In our tests an imbalance of under 0.2 electron followed the gradient poorly.", "At K1, K2, Ni1, Ni2, Ni3 and Ni4, a coarser mesh of k-points may change the gradient by up to a quarter, or by 0.04 × 10²¹ V/m² where it is small."]}, "run_times": {"this_property": ["Our DFT code, r²SCAN single point with electric field gradients, 2 runs (21 atoms): 48 s (351 k-points) and 82 s (833 k-points) on 16 vCPUs (AMD EPYC).", "Our DFT code, r²SCAN single point (21 atoms, 351 k-points): 46 s on 16 vCPUs (AMD EPYC).", "Together these used 47 vCPU-minutes."]}}